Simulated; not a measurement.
{"formula": "Mn3Al4", "space_group": "C2/m", "property": "relaxed structure and formation energy", "method": {"name": "r²SCAN", "program": "dft", "known_error": "On magnetic metals in our tests, it missed measured formation enthalpies by 0.08 eV per atom and volumes by 2% on average. Its competing phases and elements may have used one too. Put on one zero, their energies agreed within 0.13 meV per atom in nine of ten, but about one magnetic run in fifty ended in another state."}, "notes": ["A learned potential took the relaxation's first steps, and DFT finished it. No distortion of lower symmetry was looked for, except any that an order of spins or orbitals brings, so the crystal may be unstable against one.", "The hull is built from a list of measured and predicted phases of these elements, in the same method. Most of those were relaxed by a learned potential and then loosely by DFT, which in a few left the potential's cell as it was.", "In our tests the cohesive energies of 22 transition metals missed by 0.4 eV per atom on average, and a compound carries its elements' errors in proportion.", "The states at the Fermi level are averaged over about 0.1 eV.", "A label such as Mn1 counts that element's sites, in the structure's order.", "The crystal's structure is within 0.1 Å of space group Immm.", "The formation energy is relative to antiferromagnetic δ-Mn (lower in r²SCAN than its usual form) and fcc Al.", "r²SCAN can give a metal moments that are too large, or that the real one lacks, and can choose the wrong order.", "r²SCAN's large moments on Mn made several metals' volumes over 5% too large in our tests."], "caution": "Some of these results are doubtful; see the notes after them.", "structure": {"cell": {"a": 19.5, "b": 2.846, "c": 3.699, "beta": 100.58}, "sites": [["Mn", "2a", 0, 0, 0], ["Mn", "4i", 0.2849, 0, 0.2921], ["Al", "4i", 0.1453, 0, 0.1397], ["Al", "4i", 0.4305, 0, 0.4341]], "relaxed_in": "r²SCAN", "before_relaxation": {"source": "a calculated one from the Alexandria database", "space_group": "I4/mmm", "cell": {"a": 2.969, "c": 20.292}, "sites": [["Mn", "2a", 0, 0, 0], ["Mn", "4e", 0, 0, 0.2828], ["Al", "4e", 0, 0, 0.1502], ["Al", "4e", 0, 0, 0.4343]]}}, "values": {"formation_energy_eV_per_atom": -0.18, "energy_above_hull_meV_per_atom": 121, "cohesive_energy_eV_per_atom": 3.62, "band_gap_eV": 0.0, "states_at_fermi_level_per_eV_per_atom": 0.53, "unenhanced_sommerfeld_coefficient_mJ_per_K2_per_mol_of_atoms": 1.24, "density_g_per_cm3": 4.49, "volume_Å3_per_atom": 14.41, "magnetic_order": "antiferromagnetic", "kind_of_order_is_decided_in_this_method": false, "net_moment_μB_per_formula_unit": 0.0, "dimensions_of_bonding": 3, "is_polar": false, "nearest_neighbours_Å": {"Mn–Mn": 2.65, "Al–Al": 2.66, "Mn–Al": 2.68}, "neighbours": {"Mn1": "10 Al (4 at 2.68, 4 at 2.69 and 2 at 2.78 Å) and 2 Mn at 2.85 Å [cuboctahedron]", "Mn2": "6 Mn (2 at 2.65, 2 at 2.73 and 2 at 2.85 Å) and 6 Al (1 at 2.68, 4 at 2.69 and 1 at 2.79 Å) [cuboctahedron]", "Al1": "6 Mn (1 at 2.68, 4 at 2.69 and 1 at 2.78 Å) and 6 Al (4 at 2.75 and 2 at 2.85 Å) [cuboctahedron]", "Al2": "7 Al (1 at 2.66, 4 at 2.75 and 2 at 2.85 Å) and 5 Mn (2 at 2.68, 2 at 2.69 and 1 at 2.79 Å) [cuboctahedron]"}, "lowest_mixture_of_other_formulas": [{"formula": "Mn3Al5", "space_group": "I4/mmm", "share_of_atoms": 0.571, "formation_energy_eV_per_atom": -0.283, "structure_is_from": "Alexandria"}, {"formula": "MnAl", "space_group": "P4/mmm", "share_of_atoms": 0.429, "formation_energy_eV_per_atom": -0.324, "structure_is_from": "the Materials Project"}], "energy_above_that_mixture_meV_per_atom": 121}, "notes_on_the_results": {"notes": ["The crystal's relaxation began in space group I4/mmm with 7 atoms in the primitive cell, and didn't keep that symmetry.", "Another structure of this formula, one from Alexandria in space group I4/mmm, lies 10 meV per atom above the crystal.", "The magnetic order is undecided, since the lowest states are too close to rank with confidence."]}, "run_times": {"relaxation_and_ground_state": ["The learned potential PET-OMat, first guess at the structure, which DFT may not use (7 atoms): 7 s on 4 vCPUs (Intel Xeon).", "r²SCAN single point, 24 runs (spin-polarised): from 5 s (7 atoms, 128 k-points) to 2.6 min (14 atoms, 480 k-points) on 4 vCPUs, summing to 9.0 min.", "r²SCAN single point, 12 runs (14 atoms, spin-polarised): from 4 s (256 k-points, light settings) to 18 s (480 k-points) on 16 vCPUs, summing to 1.7 min.", "r²SCAN single point (14 atoms, 480 k-points, spin-polarised): 4 s on one H100 GPU.", "r²SCAN relaxation, 7 runs (spin-polarised): from 6 s (7 atoms, 400 k-points, 2 steps) to 71 s (14 atoms, 225 k-points, 5 steps) on 4 vCPUs, summing to 3.4 min.", "r²SCAN relaxation (14 atoms, 225 k-points, spin-polarised, 13 steps): 5 s on one H100 GPU.", "r²SCAN relaxation, 3 runs (14 atoms, spin-polarised): from 12 s (480 k-points, 4 steps) to 25 s (225 k-points, 7 steps) on 16 vCPUs, summing to 57 s.", "r²SCAN single point with band energies (14 atoms, 480 k-points, bands at 333 k-points, spin-polarised): 21 s on 16 vCPUs (AMD EPYC).", "Together these used 98 vCPU-minutes and 9 s of an H100."]}}